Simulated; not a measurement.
{"formula": "SrTiTeO6", "space_group": "P-31c", "property": "band gap under pressure", "method": {"name": "r²SCAN, from cells of slightly less and more volume with the shape and atoms relaxed, at 0 K", "program": "dft", "known_error": "In our tests of r²SCAN on nine mostly stiff crystals without moments, the gap's dE/d ln V was on average 1.0 eV from the measured one and its dE/dP 7 meV per GPa, though a soft crystal's error per GPa can be many times that."}, "notes": ["The slopes leave out spin–orbit coupling, which can change them.", "The remaining notes are on the crystal's structure and ground state.", "In a wide-gap oxide of Ti, V, Nb, Ta, Mo or W, the gap in r²SCAN is typically 0 to 15% below the measured edge of absorption, by our tests."], "values": {"gap_slope_with_pressure_meV_per_GPa": 18.7, "gap_slope_with_log_volume_eV": -1.74, "least_direct_gap_slope_with_log_volume_eV": -1.88, "hydrostatic_bulk_modulus_GPa": 92.8}, "structure": {"cell": {"a": 5.198, "c": 10.709}, "sites": [["Sr", "2b", 0, 0, 0], ["Ti", "2c", "1/3", "2/3", 0.25], ["Te", "2d", "2/3", "1/3", 0.25], ["O", "12i", 0.006, 0.3852, 0.649]], "relaxed_in": "r²SCAN", "starting_structure": "a calculated one from the Alexandria database"}, "ground_state": {"method": "r²SCAN", "program": "dft", "energy_above_hull_meV_per_atom": 0, "band_gap_eV": 3.15, "band_gap_with_spin_orbit_eV": 3.16, "magnetic_order": "none"}, "notes_on_the_results": {"notes": ["With 2% less and more volume (steps of 0.02 in ln V), and the shape and atoms relaxed, the pressure changes by +1.94 and −1.77 GPa, which is a bulk modulus of 92.8 GPa. Each 1% of volume changes a by 0.16% and c by 0.67%.", "The r²SCAN gap changes by +34 meV when squeezed and by −35 meV when stretched, so dE/d ln V is −1.74 eV and dE/dP is 18.7 meV per GPa.", "The least direct gap changes by +37 meV when squeezed and by −38 meV when stretched, so its dE/d ln V is −1.88 eV and its dE/dP is 20.3 meV per GPa."]}, "run_times": {"this_property": ["r²SCAN relaxation in a fixed cell, 5 runs (18 atoms, 196 k-points): from 8 s (1 step) to 15 s (4 steps) on 16 vCPUs, summing to 56 s.", "r²SCAN single point with band energies, 3 runs (18 atoms, 48 k-points): from 12 s (bands at 29 k-points) to 15 s (bands at 31 k-points) on 4 vCPUs (AMD EPYC), summing to 40 s.", "Together these used 18 vCPU-minutes."]}}